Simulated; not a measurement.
{"film": "amorphous InGaZnO₄ of low density (5.24 g/cm³)", "defect": "one added H", "method": "Plane-wave PAW DFT in VASP 6.6.1, with the potentials In_d, Ga_d_GW, Zn, O and H, at 450 eV, in a periodic amorphous cell of about 72 metal atoms, made self-consistent at the one k-point (¼, ¼, ¼). Each run begins with a rough one in PBEsol, which in a charged cell gives a BRMIX warning, as it starts from neutral atoms. Every run is a single point at a structure that r²SCAN relaxed in our DFT code, in a cell that a learned potential had quenched. A defect's structure is a minimum from a search about one site. It needn't be the lowest there, nor its charge the stable one. The cell has one defect for about 100 O, and a uniform background cancels any charge. Its O are matched to the perfect film's by the least movement, which also names any vacant site, and a distance from the defect is from the nearest of that site and its H. The O K edge is the absorption of X-rays by one O's 1s electron, in the dipole approximation, as the mean of three polarisations. The cell is made self-consistent, without spin, with a whole 1s electron or half of one taken from that O and from the cell, in the meta-GGA r²SCAN or LAK. With that density held, the empty levels are found at four special k-points. A line's energy is its level, plus the cost in total energy of the whole hole in the same functional, plus one constant for each method, which puts crystalline ZnO's highest peak at 537.6 eV, the median of seven published spectra, which span 1.1 eV. Lines are Gaussians, 1 eV wide at half height, and there are no vibrations or excitations of a second electron. Everything is for 528 to 548 eV. The edge is where the cross-section first reaches 0.25 Mb, the mean energy is weighted by it, and a peak is a maximum that stands out by 3% of the highest. An initial-state shift is the depth of r²SCAN's 1s level with no hole, less the mean in the perfect cell. For that, the levels of the half of the atoms that lie furthest from the defect are aligned with the perfect cell's. The O is the hydroxyl's, or at a vacancy the one within 4 Å whose level the vacancy changes most, up or down. It's compared with the O at the same site of the perfect film. A film's spectrum would be the mean over all its O. The initial-state shifts aren't corrected for the charged defect's periodic images or background. In, Ga and Zn count as bonded to O within 2.65, 2.35 and 2.5 Å, and to H within 2.45, 2.2 and 2.25, and H to O within 1.3.", "film's_making": "The film is modelled by 8 cubic, periodic and stoichiometric cells of 168 atoms, with no surface and no hydrogen of their own. A learned potential cooled each from a melt, at 10 K/ps from 1,900 to 700 K, in a swollen box that it then released, which left it less dense, with wider voids. r²SCAN relaxed the cells to zero pressure, though a cube keeps a shear stress of about 1 GPa, and aged them: it put a vacancy (neutral, and +2) or a proton at each O, or a hydride beside each metal atom, relaxed, undid that and relaxed again, and kept any form that was over 0.04 eV lower with no O–O or metal–metal bond. A wider search can still find lower ones. A sputtered or ALD film isn't made so, and its structure may differ.", "known_errors": "At three sites in r²SCAN with a whole hole, a 3×3×3 mesh in place of the four k-points changed the cross-section by 1% on average, and moved the edge and peaks by at most 0.1 eV, though a faint peak can come or go. No larger cell was tried, and no second code has repeated a spectrum.", "lab_check": "Six measured peaks of crystalline β-Ga₂O₃, In₂O₃ and Mg(OH)₂ were compared with our nearest ones. On the scale that we had fixed beforehand, from the highest peaks of ZnO and MgO, r²SCAN's with a whole hole were 1.0 eV off on average, or 30% of the peaks' spacing, which misses our bar of 15%. That matched different peaks of MgO, so after seeing the spectra we set the scale here on ZnO alone. On it the miss is 0.5 eV (15%) with a whole hole in either functional, which is no fresh test. Half a hole does as well on the oxides, but gives no separate first peak in the hydroxide. The heights weren't checked, and we found no measured spectrum of a film like these or of a defect.", "series": "O K edges: added H atoms in amorphous InGaZnO₄ of low density (5.24 g/cm³)", "cell": {"name": "cell 5, site 98", "atoms_with_no_defect": "In24 Ga24 Zn24 O96", "side_Å": 13.19, "film's_density_g/cm³": 5.24}, "charge": "+1", "hydrogen_is": "a hydroxyl", "atoms_within_4_Å_of_the_defect_or_described_below,_by_their_numbers_in_this_cell,_xyz_in_Å": "H 168: 0.00 0.00 0.00; O 159: -0.24 -0.86 0.38; O 160: 1.75 0.18 -1.41; Ga 46: 1.10 -2.14 0.06; In 0: -2.26 -1.23 -0.35; Zn 60: 0.58 -1.04 -2.46; O 88: -2.73 0.71 0.40; Ga 47: 2.86 0.27 0.07; O 105: -1.37 -1.20 -2.27; O 134: 2.70 -1.54 0.64; O 128: -0.82 2.31 -2.08; Zn 71: -2.20 1.01 2.39; Zn 59: -2.54 1.99 -1.12; O 161: 1.02 -2.81 -1.68; O 79: 2.93 1.55 1.35; O 74: 0.40 3.55 0.41; O 167: 0.57 -3.41 1.23; Ga 29: 0.35 3.55 -1.43; O 132: -1.04 2.52 2.72; O 111: 2.13 2.96 -1.60", "O": "atom 159", "is": "a hydroxyl's O", "neighbours_(and_how_many_O_each_metal_has)": "Ga at 1.88 Å (4 O), In at 2.18 Å (6 O); H at 0.969 Å", "from_the_defect_Å": 0.97, "in_the_perfect_film": "Ga at 1.80 Å (4 O), In at 2.06 Å (5 O), Zn at 2.19 Å (5 O)", "moved_from_there_Å": 0.47, "initial-state_shift_in_r²SCAN_eV": 1.19, "of_which_the_change_from_the_perfect_film_eV": 1.89, "absorption_in_the_perfect_film": {"cross-section_in_Mb_at_every_0.5_eV_from_528_eV": {"r²SCAN, whole hole": "0.00 0.00 0.00 0.00 0.03 0.08 0.15 0.27 0.43 0.55 0.72 0.96 0.98 0.83 0.70 0.66 0.67 0.72 0.77 0.78 0.75 0.68 0.58 0.52 0.51 0.48 0.44 0.41 0.39 0.40 0.40 0.45 0.50 0.46 0.40 0.38 0.37 0.34 0.34 0.36 0.35", "r²SCAN, half a hole": "0.00 0.00 0.00 0.02 0.06 0.10 0.17 0.27 0.38 0.51 0.73 0.90 0.91 0.84 0.78 0.75 0.77 0.84 0.90 0.97 0.97 0.85 0.73 0.71 0.70 0.66 0.57 0.52 0.54 0.51 0.49 0.55 0.56 0.52 0.49 0.46 0.41 0.41 0.42 0.42 0.38", "LAK, whole hole": "0.00 0.00 0.00 0.01 0.03 0.09 0.16 0.29 0.44 0.56 0.78 0.99 0.93 0.76 0.67 0.64 0.66 0.69 0.72 0.72 0.69 0.63 0.56 0.51 0.50 0.47 0.44 0.40 0.39 0.42 0.45 0.49 0.48 0.42 0.37 0.35 0.34 0.32 0.34 0.35 0.34"}, "peaks_in_eV_(and_Mb)": {"r²SCAN, whole hole": "533.7 (1.01), 537.3 (0.78), 544.0 (0.50)", "r²SCAN, half a hole": "533.8 (0.92), 537.7 (0.98), 543.8 (0.56)", "LAK, whole hole": "533.6 (1.00), 537.2 (0.73), 543.6 (0.49)"}, "edge_eV": {"r²SCAN, whole hole": 531.44, "r²SCAN, half a hole": 531.4, "LAK, whole hole": 531.38}, "mean_energy_eV": {"r²SCAN, whole hole": 538.5, "r²SCAN, half a hole": 538.78, "LAK, whole hole": 538.43}}, "absorption_with_the_defect": {"cross-section_in_Mb_at_every_0.5_eV_from_528_eV": {"r²SCAN, whole hole": "0.00 0.00 0.00 0.00 0.00 0.00 0.00 0.00 0.00 0.03 0.09 0.17 0.35 0.64 1.00 1.60 1.86 1.30 0.83 0.74 0.73 0.67 0.60 0.65 0.81 0.82 0.68 0.56 0.53 0.51 0.47 0.38 0.31 0.30 0.33 0.42 0.51 0.54 0.49 0.43 0.42", "r²SCAN, half a hole": "0.00 0.00 0.00 0.00 0.00 0.00 0.00 0.00 0.01 0.03 0.07 0.12 0.22 0.33 0.47 0.82 1.19 1.26 1.16 1.09 1.04 0.91 0.77 0.83 0.99 1.01 0.87 0.79 0.78 0.78 0.68 0.48 0.38 0.38 0.42 0.50 0.59 0.62 0.55 0.50 0.49", "LAK, whole hole": "0.00 0.00 0.00 0.00 0.00 0.00 0.00 0.00 0.00 0.03 0.11 0.21 0.41 0.71 1.08 1.59 1.74 1.24 0.78 0.67 0.68 0.64 0.58 0.61 0.76 0.80 0.67 0.57 0.53 0.50 0.47 0.40 0.32 0.29 0.33 0.41 0.50 0.52 0.47 0.42 0.39"}, "peaks_in_eV_(and_Mb)": {"r²SCAN, whole hole": "535.9 (1.89), 540.2 (0.84), 546.4 (0.54)", "r²SCAN, half a hole": "536.3 (1.27), 540.3 (1.03), 546.3 (0.62)", "LAK, whole hole": "535.8 (1.78), 540.3 (0.81), 546.4 (0.52)"}, "edge_eV": {"r²SCAN, whole hole": 533.76, "r²SCAN, half a hole": 534.12, "LAK, whole hole": 533.65}, "mean_energy_eV": {"r²SCAN, whole hole": 539.44, "r²SCAN, half a hole": 540.21, "LAK, whole hole": 539.39}}, "change_from_the_perfect_film_eV": {"edge": {"r²SCAN, whole hole": 2.32, "r²SCAN, half a hole": 2.72, "LAK, whole hole": 2.27}, "mean energy": {"r²SCAN, whole hole": 0.94, "r²SCAN, half a hole": 1.43, "LAK, whole hole": 0.96}}, "run_times": ["r²SCAN ground state, with core levels and field gradients, in VASP, 2 runs (168 to 169 atoms): 654 to 764 s each on 16 vCPUs (Intel Xeon).", "r²SCAN single point with a core hole, and its absorption at that density, in VASP, 2 runs (168 to 169 atoms): 2,296 to 2,618 s each on 16 vCPUs (AMD EPYC, Intel Xeon).", "r²SCAN single point with half a core hole, and its absorption at that density, in VASP, 2 runs (168 to 169 atoms): 2,319 to 3,068 s each on 16 vCPUs (AMD EPYC, Intel Xeon).", "LAK single point with a core hole, and its absorption at that density, in VASP, 2 runs (168 to 169 atoms): 1,949 to 3,264 s each on 16 vCPUs (AMD EPYC, Intel Xeon).", "LAK ground state, with core levels and field gradients, in VASP, 2 runs (168 to 169 atoms): 719 to 965 s each on 16 vCPUs (AMD EPYC)."]}